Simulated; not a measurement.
{"material": "amorphous SiO₂/largely crystalline HfO₂ with an oxide layer of 50% Al and 50% Po", "family": "dipole layers between amorphous silica and largely crystalline hafnia", "design": {"dopant": "Al", "codopant": "Po", "share": 50}, "added_cations_1e14_per_cm2": {"Al": 3.63, "Po": 3.63}, "method": "Learned potentials made this structure. NEP89 quenched the two films, and PET-MAD relaxed them, and then, with every mass set to 25 u, melted the middle of the stack at 5000 K, held it at 3200 K for 4.5 ps, cooled it to 1400 K in 9 ps and then to 100 K, and relaxed it. r²SCAN at 500 eV (PAW, Γ point, dipole correction) then relaxed it for up to 12 steps, towards 0.12 eV/Å. Atoms tagged 0 stayed where the potentials put them, and those tagged 2 moved as one body. The undoped stacks' and crystalline oxides' values were calculated beforehand in the DFT code, with the same PAW files. A threshold shift is the vacuum step of a blank, which is the same stack with a layer of HfO₂, less this stack's.", "check_against_measurements": "This method missed its check: for six elements, differences between mean shifts were 0.32 V off, where 0.25 was allowed and predicting no change gives 0.44. That supports a large change's direction, and not its size. The other quantities are unchecked. Measured with Al alone, in other stacks: +40 mV for each 10¹⁴/cm² (Suarez-Segovia et al., IEEE Electron Device Letters), and +0.12 V for 0.56 nm of its oxide (Zheng et al., IEEE Transactions on Electron Devices, 2022). No measured shift was compared for Po.", "limits": "There is no silicon channel, gate metal or fixed charge, and the layer was put at the interface by hand. The potentials have no explicit long-range electrostatics. PET-MAD's energies favour large dipoles more than r²SCAN's do, so it probably exaggerates differences between layers. The slab's free faces can set its gap. The melt's height is fixed by an assumed volume for each oxide, which the added thickness mostly repeats.", "note": "This is one small glass. Its step scatters from glass to glass by 0.6 to 1.2 V, depending on the layer, so only the mean of many is a prediction. A state's shares are as the DFT code divides it among the atoms, and another division would give other shares.", "zero_of_the_shifts": "The blank only adds HfO₂ to HfO₂, which should shift nothing, yet its vacuum step lies 0.26 ± 0.05 V from that of the stack with no layer, for an unknown cause. So the zero of these shifts is unsure by about that much, and those from the blank were mostly more negative than the measured ones.", "threshold_shift_of_all_cells_V": {"mean": -0.625, "standard_error": 0.078, "cells": 123, "mean_from_the_stack_with_no_layer": -0.358}, "r2SCAN": {"vacuum_step_hafnia_less_silica_eV": -1.322, "slab_gap_eV": 3.191, "highest_filled_state_shares": {"O": 0.86, "Si": 0.01, "Hf": 0.02, "Po": 0.1, "Al": 0.0}, "lowest_empty_state_shares": {"O": 0.47, "Si": 0.03, "Hf": 0.04, "Po": 0.46, "Al": 0.0}, "threshold_shift_V": -0.681, "largest_force_left_eV_per_angstrom": 0.093, "dopants": {"Al": {"effective_coordination_number": 4.18, "oxygen_bond_angstrom": 1.772, "share_of_its_oxygens_on_Si": 0.35, "share_of_its_oxygens_on_Hf": 0.71}, "Po": {"effective_coordination_number": 4.42, "oxygen_bond_angstrom": 2.151, "share_of_its_oxygens_on_Si": 0.56, "share_of_its_oxygens_on_Hf": 0.5}}, "Si_O_Si_bridges": 37, "oxygens_on_one_Si": 22, "O_O_bonds": 0}, "structure_from_the_learned_potentials": {"cell_angstrom": [10.5, 10.5, 30.0], "elements": "O O Si O Si Si Si O O O O Si O O O O O O O Si O Si O Si O Si Si O O Si O Si O O O O O Si O O Si O Si Si O O Si O O O O Si Si O O O Si O Si O O O O O O O O Si O Si Si O Hf O O Hf O Hf O O Hf O Hf O O O O O Hf Hf O O Hf O O O O Hf O O Hf O O O O O O O Hf Hf O O O O Hf O Hf O Hf Hf O O Hf Hf Hf O O Hf O O Hf O Hf O O O O Hf O Hf O O O O O O Po O O Po O Po O O Al O O O O Al Al O Po O Al O", "tags": "0111000110110110100101010110110110111100010001011111101100011000100111012211111112222121122112112121121111221221212222211222112122222111221121211111111111111111111111", "positions_angstrom": [[1.367, 3.552, 9.344], [10.032, 3.021, 11.276], [6.841, 4.955, 9.9], [5.076, 7.394, 13.159], [2.68, 0.043, 7.549], [1.785, 3.06, 7.848], [7.221, 2.867, 6.233], [2.602, 8.287, 13.123], [8.976, 9.707, 11.303], [1.906, 1.447, 7.781], [6.332, 0.065, 14.181], [3.67, 7.361, 12.374], [5.672, 4.278, 8.936], [9.766, 1.859, 18.756], [7.592, 8.187, 13.284], [3.459, 10.0, 8.895], [3.687, 1.787, 18.546], [0.466, 3.497, 6.922], [2.461, 7.602, 8.874], [1.904, 9.681, 13.331], [6.526, 1.433, 5.831], [10.415, 6.179, 12.162], [8.234, 2.994, 7.585], [7.776, 0.029, 10.606], [9.153, 5.465, 6.855], [7.464, 9.274, 14.491], [6.678, 1.217, 12.992], [6.089, 9.77, 7.065], [8.337, 1.46, 10.141], [5.669, 3.428, 14.77], [8.081, 5.749, 9.173], [0.001, 9.206, 11.179], [1.991, 3.067, 11.977], [5.876, 3.805, 6.446], [2.755, 1.526, 15.678], [0.148, 7.725, 11.781], [6.196, 6.023, 10.984], [0.945, 3.715, 10.896], [10.291, 7.312, 8.168], [7.688, 7.738, 7.643], [4.943, 3.433, 7.756], [6.525, 0.307, 11.642], [8.811, 6.591, 7.976], [9.366, 3.856, 6.702], [3.839, 0.305, 6.401], [3.841, 8.11, 10.967], [5.399, 0.698, 6.798], [0.662, 5.305, 11.017], [1.326, 3.065, 17.435], [8.789, 10.126, 14.651], [0.633, 5.743, 13.57], [10.473, 2.166, 17.277], [8.492, 2.628, 11.24], [5.242, 8.067, 8.855], [7.456, 3.784, 10.835], [2.381, 3.922, 14.55], [3.756, 8.474, 9.427], [8.5, 3.417, 5.313], [6.584, 8.789, 8.233], [8.09, 2.006, 12.717], [8.848, 5.868, 12.211], [1.533, 9.385, 7.252], [3.312, 3.668, 7.546], [7.314, 9.8, 9.282], [4.98, 4.785, 14.244], [0.505, 9.265, 9.645], [5.182, 1.82, 7.988], [9.739, 7.097, 17.29], [3.028, 0.437, 13.432], [2.201, 5.453, 13.892], [1.046, 8.33, 8.431], [0.995, 10.153, 12.05], [8.415, 9.709, 23.153], [4.917, 0.645, 24.68], [8.63, 6.036, 16.751], [3.191, 8.125, 20.486], [1.428, 9.396, 21.128], [3.346, 3.087, 17.062], [8.524, 6.986, 21.166], [3.152, 6.746, 18.904], [6.598, 2.887, 20.489], [10.162, 5.577, 22.871], [1.41, 4.458, 23.157], [3.165, 0.321, 22.868], [3.163, 5.569, 22.862], [4.998, 2.47, 15.918], [10.165, 0.326, 22.86], [9.666, 8.545, 16.674], [10.092, 3.023, 20.482], [6.665, 7.045, 24.253], [1.413, 0.643, 24.681], [5.006, 4.243, 20.9], [4.896, 0.308, 19.253], [1.41, 3.085, 24.631], [5.301, 7.31, 17.668], [7.086, 3.904, 15.392], [4.91, 3.087, 24.635], [7.985, 4.224, 17.103], [3.162, 3.043, 22.675], [9.474, 7.129, 18.934], [8.451, 0.317, 19.467], [8.412, 5.897, 24.687], [5.213, 10.329, 17.237], [1.37, 4.093, 20.998], [1.266, 7.008, 20.479], [4.853, 1.696, 20.801], [10.163, 8.3, 22.674], [6.664, 8.298, 22.67], [6.71, 7.944, 20.588], [10.164, 7.047, 24.259], [4.914, 5.896, 24.676], [4.346, 4.984, 16.975], [10.165, 3.05, 22.673], [3.308, 4.169, 18.989], [3.165, 7.042, 24.25], [3.164, 8.294, 22.666], [10.165, 1.793, 24.255], [6.666, 0.326, 22.863], [6.665, 1.791, 24.258], [3.163, 2.845, 20.502], [6.954, 9.206, 18.898], [8.415, 0.644, 24.681], [1.414, 9.708, 23.152], [3.164, 1.792, 24.259], [10.113, 8.222, 20.597], [4.893, 6.976, 20.614], [8.413, 8.339, 24.626], [5.015, 5.591, 18.987], [4.913, 8.337, 24.624], [8.416, 3.085, 24.628], [4.913, 4.454, 23.156], [6.665, 5.573, 22.865], [8.414, 4.46, 23.158], [6.713, 1.307, 19.104], [8.366, 9.503, 21.019], [0.155, 0.731, 16.631], [1.416, 8.337, 24.625], [4.915, 9.708, 23.152], [4.983, 9.451, 20.891], [4.383, 0.235, 15.388], [1.416, 5.896, 24.682], [10.318, 9.834, 19.281], [6.659, 3.047, 22.677], [8.292, 4.253, 21.052], [5.67, 2.392, 13.459], [2.666, 6.362, 15.154], [1.665, 2.104, 13.892], [8.477, 1.73, 20.876], [6.582, 3.934, 18.638], [4.621, 6.655, 15.617], [1.45, 1.649, 20.305], [6.91, 6.253, 12.929], [6.894, 8.566, 15.808], [9.586, 4.495, 19.057], [10.174, 9.861, 15.676], [6.939, 6.273, 19.396], [1.032, 9.697, 14.636], [2.986, 9.754, 19.21], [3.999, 8.898, 15.416], [6.158, 8.805, 17.344], [1.428, 10.493, 19.725], [3.029, 5.865, 12.527], [1.453, 5.58, 18.902], [0.774, 6.536, 17.19], [8.529, 5.705, 19.919], [9.373, 3.028, 16.492]]}, "structure_after_r2SCAN": {"cell_angstrom": [10.5, 10.5, 30.0], "elements": "O O Si O Si Si Si O O O O Si O O O O O O O Si O Si O Si O Si Si O O Si O Si O O O O O Si O O Si O Si Si O O Si O O O O Si Si O O O Si O Si O O O O O O O O Si O Si Si O Hf O O Hf O Hf O O Hf O Hf O O O O O Hf Hf O O Hf O O O O Hf O O Hf O O O O O O O Hf Hf O O O O Hf O Hf O Hf Hf O O Hf Hf Hf O O Hf O O Hf O Hf O O O O Hf O Hf O O O O O O Po O O Po O Po O O Al O O O O Al Al O Po O Al O", "tags": "0111000110110110100101010110110110111100010001011111101100011000100111012211111112222121122112112121121111221221212222211222112122222111221121211111111111111111111111", "positions_angstrom": [[1.367, 3.552, 9.344], [10.096, 3.11, 11.292], [6.838, 4.963, 9.894], [5.095, 7.612, 13.156], [2.68, 0.043, 7.549], [1.785, 3.06, 7.848], [7.221, 2.867, 6.233], [2.65, 8.581, 13.159], [8.969, 9.718, 11.288], [1.906, 1.447, 7.781], [6.32, 0.276, 14.101], [3.666, 7.587, 12.419], [5.672, 4.278, 8.936], [9.745, 2.348, 18.605], [7.59, 8.335, 13.288], [3.459, 10.0, 8.895], [3.701, 2.278, 18.474], [0.466, 3.497, 6.922], [2.461, 7.602, 8.874], [1.928, 9.977, 13.267], [6.526, 1.433, 5.831], [10.432, 6.249, 12.186], [8.234, 2.994, 7.585], [7.812, 0.085, 10.567], [9.153, 5.465, 6.855], [7.468, 9.491, 14.413], [6.725, 1.406, 12.925], [6.089, 9.77, 7.065], [8.473, 1.48, 10.112], [5.755, 3.724, 14.693], [8.081, 5.749, 9.173], [0.01, 9.26, 11.18], [2.04, 3.232, 12.02], [5.876, 3.805, 6.446], [2.774, 1.791, 15.679], [0.185, 7.81, 11.855], [6.19, 6.037, 10.965], [1.0, 3.811, 10.9], [10.291, 7.312, 8.168], [7.688, 7.738, 7.643], [4.943, 3.433, 7.756], [6.565, 0.481, 11.579], [8.811, 6.591, 7.976], [9.366, 3.856, 6.702], [3.839, 0.305, 6.401], [3.83, 8.249, 10.982], [5.399, 0.698, 6.798], [0.696, 5.401, 11.022], [1.367, 3.463, 17.339], [8.779, 10.38, 14.496], [0.65, 5.818, 13.605], [10.466, 2.667, 17.142], [8.576, 2.677, 11.194], [5.242, 8.067, 8.855], [7.49, 3.79, 10.797], [2.497, 4.152, 14.596], [3.756, 8.474, 9.427], [8.5, 3.417, 5.313], [6.584, 8.789, 8.233], [8.18, 2.097, 12.684], [8.867, 5.928, 12.255], [1.533, 9.385, 7.252], [3.312, 3.668, 7.546], [7.314, 9.8, 9.282], [5.132, 5.097, 14.124], [0.505, 9.265, 9.645], [5.182, 1.82, 7.988], [9.739, 7.557, 17.216], [3.022, 0.757, 13.362], [2.23, 5.676, 13.953], [1.046, 8.33, 8.431], [0.993, 10.29, 11.971], [8.393, 10.23, 23.067], [4.895, 1.165, 24.594], [8.569, 6.555, 16.672], [3.167, 8.615, 20.409], [1.406, 9.914, 21.04], [3.368, 3.527, 16.958], [8.516, 7.486, 21.088], [3.138, 7.224, 18.83], [6.593, 3.368, 20.417], [10.141, 6.098, 22.785], [1.389, 4.978, 23.071], [3.143, 0.842, 22.782], [3.142, 6.089, 22.776], [4.994, 2.807, 15.807], [10.143, 0.847, 22.774], [9.693, 9.027, 16.639], [10.073, 3.522, 20.38], [6.643, 7.565, 24.167], [1.391, 1.164, 24.595], [4.975, 4.743, 20.79], [4.887, 0.797, 19.187], [1.388, 3.606, 24.545], [5.266, 7.749, 17.577], [7.135, 4.216, 15.376], [4.888, 3.607, 24.549], [8.027, 4.717, 17.066], [3.141, 3.563, 22.589], [9.489, 7.595, 18.864], [8.443, 0.803, 19.375], [8.39, 6.417, 24.601], [5.226, 10.746, 17.167], [1.338, 4.615, 20.883], [1.257, 7.512, 20.409], [4.831, 2.192, 20.727], [10.142, 8.82, 22.588], [6.642, 8.819, 22.584], [6.698, 8.435, 20.528], [10.143, 7.568, 24.173], [4.892, 6.416, 24.59], [4.454, 5.362, 16.917], [10.143, 3.571, 22.587], [3.235, 4.665, 18.887], [3.143, 7.562, 24.164], [3.142, 8.815, 22.58], [10.144, 2.314, 24.169], [6.644, 0.846, 22.777], [6.643, 2.312, 24.172], [3.15, 3.347, 20.417], [6.964, 9.662, 18.82], [8.394, 1.164, 24.595], [1.392, 10.229, 23.066], [3.143, 2.312, 24.173], [10.101, 8.724, 20.518], [4.873, 7.479, 20.545], [8.392, 8.859, 24.54], [5.0, 6.054, 18.945], [4.892, 8.857, 24.538], [8.394, 3.606, 24.543], [4.892, 4.974, 23.07], [6.643, 6.094, 22.779], [8.393, 4.981, 23.072], [6.699, 1.777, 19.039], [8.353, 10.013, 20.928], [0.037, 1.286, 16.356], [1.394, 8.858, 24.539], [4.894, 10.228, 23.066], [4.974, 9.952, 20.803], [4.411, 0.571, 15.333], [1.394, 6.416, 24.596], [10.314, 10.338, 19.184], [6.637, 3.567, 22.592], [8.29, 4.759, 20.968], [5.791, 2.642, 13.406], [2.693, 6.641, 15.17], [1.678, 2.351, 13.94], [8.485, 2.233, 20.768], [6.615, 4.399, 18.595], [4.64, 7.078, 15.591], [1.429, 2.156, 20.196], [6.894, 6.391, 12.885], [6.897, 8.892, 15.78], [9.544, 4.977, 18.942], [10.148, 10.287, 15.562], [6.92, 6.771, 19.326], [1.055, 10.129, 14.574], [2.969, 10.246, 19.132], [4.038, 9.215, 15.386], [6.168, 9.22, 17.3], [1.417, 10.994, 19.638], [3.013, 6.107, 12.577], [1.438, 6.067, 18.843], [0.735, 6.937, 17.091], [8.51, 6.203, 19.841], [9.483, 3.663, 16.374]]}, "run_times": ["melt and quench of 2 cells with the learned potential PET-MAD, 64 runs (166 atoms): 2,505 to 5,119 s each on 4 vCPUs (AMD EPYC, Intel Xeon).", "r²SCAN relaxation, 127 runs (166 atoms): 404 to 3,787 s each on 16 vCPUs (AMD EPYC, Intel Xeon).", "HSE06 single point, 4 runs (166 atoms): 652 to 1,815 s each on 16 vCPUs (AMD EPYC, Intel Xeon)."]}